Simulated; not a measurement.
{"formula": "C16H22O2", "space_group": "P-1", "property": "Bader charges", "method": {"name": "r²SCAN+rVV10, with Bader's analysis of the density", "program": "our DFT code", "known_error": "In our tests on over 100 crystals, our DFT code's and VASP's mean charges of an element differed by 0.01 e in the median, and by about 0.3 e at most, in perchlorates, where our DFT code's match a calculation with all the electrons."}, "notes": ["Sites are numbered by element in the order of the structure's list, and are given only where an element's atoms differ by 0.05 e or more.", "A Bader charge is not an oxidation state: in a salt it's usually smaller, and in an alloy it also counts how the atoms share the space.", "Our own script averages the atoms' charges, and gives any maximum of the density on a bond between two like atoms of a non-metal or metalloid to those atoms.", "The remaining notes are on the crystal's structure and ground state.", "In a crystal of molecules, the gap in r²SCAN+rVV10 was typically 35 to 45% narrower than by G₀W₀ in our tests."], "structure": {"cell": {"a": 7.568, "b": 8.437, "c": 10.444, "alpha": 86.79, "beta": 85.58, "gamma": 82.63}, "sites": [["C", "2i", 0.0012, 0.2469, 0.3135], ["C", "2i", 0.0285, 0.1325, 0.4289], ["C", "2i", 0.0913, 0.9678, 0.6057], ["C", "2i", 0.1263, 0.109, 0.5376], ["C", "2i", 0.1417, 0.8607, 0.7239], ["C", "2i", 0.1515, 0.5899, 0.0971], ["C", "2i", 0.2454, 0.2243, 0.5759], ["C", "2i", 0.2649, 0.7237, 0.1336], ["C", "2i", 0.2833, 0.7338, 0.277], ["C", "2i", 0.2985, 0.2269, 0.96], ["C", "2i", 0.329, 0.7709, 0.72], ["C", "2i", 0.3258, 0.5049, 0.0395], ["C", "2i", 0.3604, 0.5791, 0.3447], ["C", "2i", 0.3977, 0.3643, 0.9805], ["C", "2i", 0.4225, 0.6307, 0.0586], ["C", "2i", 0.4768, 0.8749, 0.7282], ["H", "2i", -0.0086, 1.0001, 0.8495], ["H", "2i", 0.0515, 0.6288, 0.6675], ["H", "2i", 0.058, 0.6357, 0.0252], ["H", "2i", 0.1156, 0.2459, 0.2429], ["H", "2i", 0.0791, 0.5301, 0.1764], ["H", "2i", 0.176, 0.3464, 0.5734], ["H", "2i", 0.151, 0.7758, 0.3211], ["H", "2i", 0.1869, 0.8839, -0.0035], ["H", "2i", 0.1977, 0.2095, 0.0382], ["H", "2i", 0.2884, 0.1948, 0.6725], ["H", "2i", 0.2286, 0.2447, 0.8715], ["H", "2i", 0.2856, 0.48, 0.3296], ["H", "2i", 0.3326, 0.6801, 0.7995], ["H", "2i", 0.3649, 0.2255, 0.5101], ["H", "2i", 0.35, 0.7065, 0.6309], ["H", "2i", 0.367, 0.8281, 0.2882], ["H", "2i", 0.3892, 0.116, 0.9532], ["H", "2i", 0.357, 0.5929, 0.4482], ["H", "2i", 0.4574, 0.9428, 0.8151], ["H", "2i", 0.3939, 0.1987, 0.2694], ["H", "2i", 0.4838, 0.9594, 0.6453], ["H", "2i", 0.4989, 0.5443, 0.3101], ["O", "2i", 0.1074, 0.9322, 0.8442], ["O", "2i", 0.207, 0.8824, 0.0884]], "relaxed_in": "r²SCAN+rVV10", "starting_structure": "a measured one from the Crystallography Open Database"}, "values": {"mean_charges_e": {"C": 0.05, "H": 0.07, "O": -1.2}, "charges_of_unlike_sites_e": {"C1": -0.03, "C2": -0.05, "C3": -0.07, "C4": -0.01, "C5": 0.58, "C6": -0.03, "C7": -0.01, "C8": 0.57, "C9": 0.03, "C10": -0.01, "C11": 0.04, "C12": -0.07, "C13": -0.01, "C14": 0.0, "C15": -0.07, "C16": -0.01, "H1": 0.63, "H2": 0.0, "H3": 0.03, "H4": 0.03, "H5": 0.01, "H6": 0.02, "H7": 0.02, "H8": 0.63, "H9": 0.02, "H10": 0.03, "H11": 0.02, "H12": 0.0, "H13": 0.02, "H14": 0.03, "H15": -0.01, "H16": 0.01, "H17": 0.03, "H18": 0.0, "H19": 0.02, "H20": 0.01, "H21": 0.0, "H22": 0.01}, "mean_basin_volumes_Å3": {"C": 9.3, "H": 6.5, "O": 15.8}}, "ground_state": {"method": "r²SCAN+rVV10", "program": "our DFT code", "energy_above_hull_meV_per_atom": 155, "magnetic_order": "none"}, "notes_on_the_results": {"notes": ["The remaining notes are on the crystal's structure and ground state.", "Its volume ends 6% smaller than in the measured structure from which it began. The calculation leaves out thermal and zero-point expansion."]}, "run_times": {"this_property": ["Our DFT code, r²SCAN+rVV10 single point with Bader charges (80 atoms, 60 k-points): 60 s on 16 vCPUs (Intel Xeon)."]}}